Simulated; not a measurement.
{"formula": "C14H8BrFe2NO6S2", "space_group": "P-1", "property": "Mössbauer parameters", "of": {"nucleus": "57Fe"}, "method": {"name": "r²SCAN+rVV10", "program": "dft", "known_error": "In our tests its isomer shifts missed 37 measured ones by 0.07 mm/s on average, and its splittings were typically a quarter off, but far more in FeSi, FeP and FeSe and where d orbitals are nearly degenerate."}, "notes": ["The parameters are for atoms at rest. Velocities are for the γ ray of 14.41 keV. The splitting has the sign of eQVzz, for the excited level's tabulated quadrupole moment Q of +160 mb (Stone, IAEA, INDC(NDS)-0833, 2021). A site's number counts its element's sites in the structure's order.", "The isomer shift is against α-iron, at room temperature, from the density at the nucleus by a straight line that is fitted to the measured shifts of 37 sites."], "caution": "The crystal's structure or ground state is in some doubt; see the notes after the results.", "structure": {"cell": {"a": 7.504, "b": 10.744, "c": 11.168, "alpha": 73.6, "beta": 85.53, "gamma": 80.83}, "sites": [["N", "2i", 0.1134, 0.1681, 0.085], ["H", "2i", 0.0419, 0.3193, 0.8552], ["H", "2i", 0.0908, 0.9802, 0.1957], ["H", "2i", 0.1767, 0.9587, 0.8322], ["H", "2i", 0.1786, 0.3505, 0.9831], ["H", "2i", 0.2312, 0.6584, 0.2588], ["H", "2i", 0.2929, 0.0396, 0.2093], ["H", "2i", 0.3544, 0.2447, 0.0736], ["H", "2i", 0.4427, 0.9402, 0.9489], ["Fe", "2i", 0.0827, 0.6837, 0.6858], ["Fe", "2i", 0.2336, 0.2407, 0.3835], ["C", "2i", 0.0456, 0.8188, 0.9781], ["C", "2i", 0.0656, 0.7349, 0.0992], ["C", "2i", 0.092, 0.5332, 0.6512], ["C", "2i", 0.1476, 0.0667, 0.1972], ["C", "2i", 0.177, 0.184, 0.5446], ["C", "2i", 0.1841, 0.893, 0.9256], ["C", "2i", 0.2087, 0.2763, 0.0706], ["C", "2i", 0.2128, 0.7461, 0.5495], ["C", "2i", 0.2194, 0.7226, 0.1649], ["C", "2i", 0.2549, 0.6449, 0.7959], ["C", "2i", 0.3262, 0.3743, 0.4045], ["C", "2i", 0.338, 0.8815, 0.9916], ["C", "2i", 0.3558, 0.7956, 0.1102], ["C", "2i", 0.4376, 0.1405, 0.3667], ["O", "2i", 0.0913, 0.4366, 0.6264], ["O", "2i", 0.1345, 0.1518, 0.6483], ["O", "2i", 0.2926, 0.7883, 0.4593], ["O", "2i", 0.37, 0.6129, 0.8647], ["O", "2i", 0.3895, 0.4609, 0.4147], ["O", "2i", 0.4326, 0.9284, 0.6451], ["S", "2i", 0.0557, 0.1064, 0.3443], ["S", "2i", 0.1621, 0.3687, 0.1905], ["Br", "2i", 0.4341, 0.219, 0.7991]], "relaxed_in": "r²SCAN+rVV10", "starting_structure": "a measured one from the Crystallography Open Database"}, "values": {"sites": {"Fe1": {"isomer_shift_mm_per_s": -0.19, "quadrupole_splitting_mm_per_s": -0.79, "Vzz_1e21_V_per_m2": -4.65, "asymmetry": 0.3, "Vzz_axis": "towards a neighbouring C"}, "Fe2": {"isomer_shift_mm_per_s": -0.2, "quadrupole_splitting_mm_per_s": -0.65, "Vzz_1e21_V_per_m2": -3.67, "asymmetry": 0.6, "Vzz_axis": "at 20° to its shortest bond (to C)"}}, "mean_isomer_shift_mm_per_s": -0.2}, "ground_state": {"method": "r²SCAN+rVV10", "program": "dft", "energy_above_hull_meV_per_atom": 312, "magnetic_order": "none"}, "notes_on_the_results": {"notes": ["By Löwdin's projections, Fe1's d orbitals hold 6.91 electrons, and dxy + dx²−y² − (dxz + dyz)/2 − dz² is −0.16, with z along the axis of Vzz; Fe2's d orbitals hold 6.90 electrons, and dxy + dx²−y² − (dxz + dyz)/2 − dz² is −0.10, with z along the axis of Vzz. These counts move charge from anions to cations, so they compare only between sites with like neighbours, and to about 0.03 electron. A positive imbalance makes Vzz more positive, but uneven p orbitals, which aren't counted, often outweigh it.", "The remaining notes are on the crystal's structure and ground state.", "In our tests on crystals of molecules, so narrow a gap in r²SCAN+rVV10 was typically 40 to 50% narrower than HSE06's."]}, "run_times": {"this_property": ["r²SCAN+rVV10 single point with electric field gradients (68 atoms, 45 k-points): 92 s on 16 vCPUs (Intel Xeon).", "r²SCAN+rVV10 single point (68 atoms, 45 k-points): 50 s on 16 vCPUs (AMD EPYC).", "Together these used 38 vCPU-minutes."]}}